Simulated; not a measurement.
{"formula": "MgNi2Sn", "space_group": "P6_3/mmc", "property": "relaxed structure and formation energy", "method": {"name": "r²SCAN", "program": "dft", "known_error": "On alloys and other crystals with few anions or none in our tests, it missed measured formation enthalpies by 0.05 eV per atom and volumes by 1.5% on average. Its competing phases and elements may have used any of our builds. Put on one zero, their energies agreed within 0.13 meV per atom in nine of ten, but about one magnetic run in fifty ended in another state."}, "notes": ["A learned potential took the relaxation's first steps, and DFT finished it. No distortion of lower symmetry was looked for, except any that an order of spins or orbitals brings, so the crystal may be unstable against one.", "The values with spin–orbit coupling rest on a further run, with no atom moved. All the others leave it out.", "The hull is built from a list of measured and predicted phases of these elements, in the same method. Most of those were relaxed by a learned potential and then loosely by DFT, which in a few left the potential's cell as it was.", "In our tests the cohesive energies of 22 transition metals missed by 0.4 eV per atom on average, and a compound carries its elements' errors in proportion.", "The states at the Fermi level are averaged over about 0.1 eV.", "The formation energy is relative to hcp Mg, ferromagnetic fcc Ni and grey Sn.", "r²SCAN puts grey tin, the reference for Sn, about 0.1 eV per atom too far below white tin, the metal (against the real difference in Mehl et al., arXiv:2010.07168). So a metal's formation energy can be about 0.1 eV too high for each Sn atom, as our fit to measured intermetallics also finds, with a wide scatter. That changes its energy above the hull only where elemental Sn is a competing phase."], "structure": {"cell": {"a": 4.237, "c": 7.891}, "sites": [["Mg", "2c", "1/3", "2/3", 0.25], ["Ni", "4f", "1/3", "2/3", 0.5861], ["Sn", "2a", 0, 0, 0]], "relaxed_in": "r²SCAN", "before_relaxation": {"source": "a calculated one from the Open Quantum Materials Database", "space_group": "P6_3/mmc", "cell": {"a": 4.271, "c": 7.898}, "sites": [["Mg", "2c", "1/3", "2/3", 0.25], ["Ni", "4f", "1/3", "2/3", 0.5882], ["Sn", "2a", 0, 0, 0]]}}, "values": {"formation_energy_eV_per_atom": -0.197, "energy_above_hull_meV_per_atom": 50, "cohesive_energy_eV_per_atom": 3.77, "band_gap_eV": 0.0, "states_at_fermi_level_per_eV_per_atom": 0.58, "unenhanced_sommerfeld_coefficient_mJ_per_K2_per_mol_of_atoms": 1.36, "density_g_per_cm3": 7.05, "volume_Å3_per_atom": 15.33, "magnetic_order": "none", "formation_energy_with_spin_orbit_eV_per_atom": -0.197, "band_gap_with_spin_orbit_eV": 0.0, "states_at_fermi_level_with_spin_orbit_per_eV_per_atom": 0.58, "dimensions_of_bonding": 3, "is_polar": false, "nearest_neighbours_Å": {"Ni–Sn": 2.54, "Mg–Ni": 2.65}, "neighbours": {"Mg": "8 Ni (2 at 2.65 and 6 at 2.77 Å) and 6 Sn at 3.14 Å", "Ni": "3 Sn at 2.54 Å, 4 Ni (1 at 2.59 and 3 at 2.80 Å) and 4 Mg (1 at 2.65 and 3 at 2.77 Å)", "Sn": "6 Ni at 2.54 Å and 6 Mg at 3.14 Å"}, "shortest_distances_of_other_pairs_Å": {"Sn–Sn": 3.95}, "lowest_mixture_of_other_formulas": [{"formula": "Mg2Ni3Sn2", "space_group": "R3m", "share_of_atoms": 0.656, "formation_energy_eV_per_atom": -0.277, "structure_is_from": "OQMD"}, {"formula": "MgNi2", "space_group": "P6_3/mmc", "share_of_atoms": 0.188, "formation_energy_eV_per_atom": -0.167, "structure_is_from": "the Materials Project"}, {"formula": "Ni3Sn2", "space_group": "Pnma", "share_of_atoms": 0.156, "formation_energy_eV_per_atom": -0.215, "structure_is_from": "the Materials Project"}], "energy_above_that_mixture_meV_per_atom": 50}, "measured": ["Measured on MgNi2Sn (Fm-3m): volume 14.17 Å³/atom (diffraction)."], "notes_on_the_results": {"notes": ["Another structure of this formula, a measured one (COD 1522736) in space group Fm-3m, lies 36 meV per atom below the crystal. That structure has a formation energy of −0.233 eV per atom and 14.2 Å³ per atom, and is listed with 4 atoms in its primitive cell. On its own mesh of k-points, that structure's gap is zero in r²SCAN.", "No lower state came from starting with parallel or opposed spins."]}, "run_times": {"relaxation_and_ground_state": ["The learned potential PET-OMat, first guess at the structure, which DFT may not use (8 atoms): 12 s on 4 vCPUs (AMD EPYC).", "r²SCAN single point, 10 runs (8 atoms): from 4 s (500 k-points, light settings) to 22 s (405 k-points, spin-polarised, light settings) on 4 vCPUs, summing to 2.0 min.", "r²SCAN single point, 2 runs (16 atoms, 250 k-points, spin-polarised, light settings): 10 to 23 s each on 16 vCPUs (AMD EPYC).", "r²SCAN relaxation (8 atoms, 405 k-points, 6 steps): 22 s on 4 vCPUs (Intel Xeon).", "r²SCAN relaxation (8 atoms, 1,008 k-points, 4 steps): 10 s on 16 vCPUs (Intel Xeon).", "r²SCAN single point with band energies (8 atoms, 405 k-points, bands at 168 k-points): 11 s on 4 vCPUs (AMD EPYC).", "r²SCAN single point with density of states (8 atoms, 196 k-points, 1,568-point k-mesh for the density of states): 18 s on 4 vCPUs (Intel Xeon).", "r²SCAN+SOC single point with density of states (8 atoms, 196 k-points, 1,568-point k-mesh for the density of states): 19 s on 16 vCPUs (Intel Xeon).", "Together these used 29 vCPU-minutes."]}}